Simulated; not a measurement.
{"formula": "Li8OBr3Cl3", "space_group": "R-3m", "property": "spin–orbit splittings at the band edges", "method": {"name": "r²SCAN with spin–orbit coupling", "program": "dft", "known_error": "In our tests on 11 semiconductors with no atom heavier than tellurium, r²SCAN's split-off energies were typically 5% under the measured ones (in Carrier and Wei, arXiv:cond-mat/0403409), while its gaps are usually too narrow, and its spin splittings have had only one test against measurement (Sakano et al., arXiv:1205.3005)."}, "notes": ["The bands, and so the gap, were made self-consistent with spin–orbit coupling, with no atom moved.", "The crystal has an inversion, which with time reversal keeps every level twofold, so no band's spins are split.", "The remaining notes are on the crystal's structure and ground state.", "The gap in r²SCAN is typically 20 to 30% too narrow, by our tests."], "values": {"r²SCAN_gap_without_the_coupling_eV": 4.9, "r²SCAN_gap_with_the_coupling_eV": 4.76, "valence_top_at": "Γ", "conduction_bottom_at": "Γ", "valence_spin_splitting_meV": 0, "valence_spin_splitting_coefficient_α_eV_Å": 0, "conduction_spin_splitting_meV": 0, "conduction_spin_splitting_coefficient_α_eV_Å": 0}, "structure": {"cell": {"a": 7.252, "c": 18.1}, "sites": [["Li", "6c", 0, 0, 0.2564], ["Li", "18h", 0.1273, 0.8727, 0.061], ["O", "3a", 0, 0, 0], ["Br", "9d", 0.5, 0, 0.5], ["Cl", "9e", 0.5, 0, 0]], "relaxed_in": "r²SCAN", "starting_structure": "a calculated one from the Alexandria database"}, "ground_state": {"method": "r²SCAN", "program": "dft", "energy_above_hull_meV_per_atom": 36, "magnetic_order": "none"}, "notes_on_the_results": {"notes": ["Without the coupling, neither edge is a threefold level that lies clear of the other bands, so no split-off energy is given."]}, "run_times": {"this_property": ["r²SCAN+SOC single point with band energies (15 atoms, 50 k-points, with a search for the band edges over many further k-points): 9 s on 16 vCPUs (Intel Xeon)."]}}